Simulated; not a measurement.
{"formula": "Li3CaReN3", "space_group": "R-3", "property": "orbital make-up of the electronic states", "method": {"name": "r²SCAN, with Löwdin's projections of the states", "program": "our DFT code", "known_error": "In our tests on 61 crystals, our DFT code and VASP agreed within 0.05 eV on a centre and 1 point on a share nine times in ten, but another choice of orbitals often changes a share by 10 to 60% of itself, and typically moves a centre by 0.1 eV, or by 0.3 for an early metal's d and 0.7 for a metal's p."}, "notes": ["Our DFT code projects the states on free atoms' orbitals, made orthogonal by Löwdin's method, and our own script averages over energy, so counts and shares are approximate.", "A shell's centre is the mean energy of the middle 80% of its filled states, over all its element's atoms, and its marks are the means around their 10% and 90% points. Its count includes its share of the bonds, so a formally empty shell has one too.", "What a shell has below the lowest energy that is counted, as in the 2s bands of N, O and F, is left out, so its count can be short.", "Energies are from the valence-band top, and states are counted down to −12 eV. A shell may have gaps between its marks, so its centre is a mean and needn't be a level. Weight in a distant band can pull a mark far out, and the centre too.", "The shares of the highest filled and the lowest empty state are means over any states that are degenerate with them. Those within 0.3 eV can differ, since a flatter band nearby can outweigh that state.", "The rest of the states lies in shells that aren't named, such as most elements' outer s, or in no orbital, as between the atoms. Most metals' empty p shells aren't projected on, so their neighbours' counts and shares take in part of that weight.", "The empty d shell of Ca is projected on for the shares, and not for the counts.", "The d shell of Ca is wide enough to take in part of the neighbours' states, so its weight in the filled states can be too high.", "These states are calculated without spin–orbit coupling, which would split Re 5d.", "The remaining notes are on the crystal's structure and ground state.", "The gap in r²SCAN is typically 20 to 30% too narrow, by our tests."], "values": {"filled_shells": {"Re 5d": {"electrons_per_atom": 5.0, "centre_eV": -4.72, "lower_mark_eV": -5.8, "upper_mark_eV": -1.0}, "N 2p": {"electrons_per_atom": 4.5, "centre_eV": -3.86, "lower_mark_eV": -5.6, "upper_mark_eV": -1.7}}, "shares_within_0.3_eV_of_the_valence_band_top_percent": {"N 2p": 53, "Re 5d": 34, "Ca 3d": 6, "the rest": 7}, "shares_within_0.3_eV_of_the_conduction_band_bottom_percent": {"Re 5d": 43, "N 2p": 27, "Ca 3d": 12, "the rest": 18}, "shares_of_the_highest_filled_state_percent": {"N 2p": 55, "Re 5d": 35, "Ca 3d": 4, "the rest": 6}, "shares_of_the_lowest_empty_state_percent": {"Re 5d": 44, "N 2p": 25, "Ca 3d": 10, "the rest": 22}}, "structure": {"cell": {"a": 5.79, "c": 19.13}, "sites": [["Li", "18f", 0.025, 0.3961, 0.3692], ["Ca", "6c", 0, 0, 0.1611], ["Re", "6c", 0, 0, 0.4395], ["N", "18f", 0.005, 0.3132, 0.5904]], "relaxed_in": "r²SCAN", "starting_structure": "a calculated one from the Open Quantum Materials Database"}, "ground_state": {"method": "r²SCAN", "program": "our DFT code", "energy_above_hull_meV_per_atom": 0, "magnetic_order": "none"}, "run_times": {"this_property": ["Our DFT code, r²SCAN single point with density of states, 2 runs (16 atoms, 5×5×5 k-mesh, 12×12×12 k-mesh for the density of states): 22 to 33 s each on 16 vCPUs (Intel Xeon).", "Of these, the runs added for the analysis of the shells (methods run: r²SCAN) used 5.9 vCPU-minutes.", "Of these, the runs added for the analysis of the band edges (methods run: r²SCAN) used 8.8 vCPU-minutes.", "A calculation may also rest on runs that weren't added for it."]}}